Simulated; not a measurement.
{"formula": "LaCuAuSi2", "space_group": "I-4m2", "property": "optical response and colour of a metal", "method": {"name": "r²SCAN", "program": "dft", "known_error": "In our tests on 21 metals, its reflectance near 633 nm missed the measured one by 4 percentage points in the median, but by 19 to 28 in copper, TiN and AuAl₂, and in an earlier test by 38 in VN."}, "notes": ["The spectrum is that of independent particles, without local fields or spin–orbit coupling. The free electrons' damping isn't calculated, but taken as 0.1 eV. The transitions between bands are smeared by 0.1 eV, and their lifetimes, which would smooth peaks and dips, are left out.", "A reflectance is a flat surface's at normal incidence, and the colour is that of its mirror reflection in daylight. They and ε are means over polarisations. The film is free-standing and has that mean ε, and the sunlight is AM1.5G. The sphere is far smaller than the wavelength, and a value for a range is a mean over photon energy. The dip is the lowest clear local minimum from 390 to 750 nm, and its place is only rough.", "r²SCAN puts the filled d bands of Cu and Au too high, so any transitions from them begin too low, in a true metal by some tenths of an eV. r²SCAN misplaces the f levels of La, so the transitions from or to them are unreliable.", "The lowest plasmon is taken as the first energy at which ε₁ rises through zero with an ε₂ under 2, or under 5 if that zero is sharp. The strongest peak of energy loss can lie far higher. Over 8 eV ε₁ often grazes zero, so the plasmon can be many eV wide, and another zero could have counted. Its energy hasn't been tested against measurement."], "values": {"unscreened_plasma_energy_of_free_electrons_eV": 4.63, "least_unscreened_plasma_energy_over_polarisations_eV": 4.5, "polarisation_of_plasmon_and_onset": "none, as they are those of the mean ε", "lowest_plasmon_eV": 14.62, "interband_onset_eV": 0.37, "reflectance_percent": {"450 nm": 50, "550 nm": 47, "633 nm": 46, "650 nm": 47}, "permittivity_at_633_nm": {"ε1": 4.4, "ε2": 16}, "dip_in_reflectance": {"wavelength_nm": 580, "reflectance_percent": 45}, "interband_ε2": {"0.5 eV": 3.8, "0.75 eV": 24, "1 eV": 27, "1.25 eV": 25, "1.5 eV": 18, "2 eV": 16, "3 eV": 15, "5 eV": 9.7}, "colour_CIELAB": {"L*": 74, "a*": -1, "b*": -3, "C*": 3}, "sunlight_absorbed_by_an_opaque_piece_percent": 47, "daylight_through_a_10_nm_film_percent": 26, "width_of_hyperbolic_range_eV": 0.0, "absorption_of_a_small_sphere_in_water_um2_per_um3": {"400 to 700 nm": 14, "700 to 1350 nm": 6.5}, "mean_interband_ε2_from_800_to_2500_nm": 22}, "structure": {"cell": {"a": 4.24, "c": 10.195}, "sites": [["La", "2a", 0, 0, 0], ["Cu", "2c", 0, 0.5, 0.25], ["Au", "2d", 0, 0.5, 0.75], ["Si", "4e", 0, 0, 0.3825]], "relaxed_in": "r²SCAN", "starting_structure": "a calculated one from the Open Quantum Materials Database"}, "ground_state": {"method": "r²SCAN", "program": "dft", "energy_above_hull_meV_per_atom": 0, "magnetic_order": "none"}, "notes_on_the_results": {"notes": ["The free electrons' plasma energy is 4.63 eV (4.7 across c and 4.5 along c). The mean ε₁ first rises through zero at 0.69 eV, but with an ε₂ of 22 that is too damped to count as a plasmon. The lowest zero that is sharp, or has little loss, is the plasmon at 14.62 eV.", "Up to 8 eV, the mean ε₂ of the transitions between bands has local peaks of 29 at 0.9 eV and 19 at 2.5 eV. It first reaches 1 at 0.37 eV. A clear window, in which it stays under 1 just above the plasmon, is looked for only where the plasmon lies under 5 eV.", "At 633 nm, depending on the polarisation, it reflects 45% across c and 50% along c, a contrast of 5 points.", "The absorption of a small sphere of it in water has no strong, clear peak between 0.5 and 5 eV, but rises to 49 μm² per μm³ by 5 eV. The sphere's plasmon needs ε₁ near −3.5 and a small ε₂.", "From 2.48 eV to 3.28 eV, ε₁ is negative for one polarisation and positive for another, and that is the widest of several such stretches. But to count as hyperbolic it has to be larger in size than ε₂ in both, and no such range is 0.05 eV wide. Within that stretch it comes nearest at 2.88 eV, where ε is 2.6 + 16i across c and −2.3 + 13i along c."]}, "run_times": {"this_property": ["r²SCAN single point with independent-particle optics (5 atoms, 600 k-points, 69 bands, k·p interpolation between the k-points): 48 s on 4 vCPUs (AMD EPYC)."]}}